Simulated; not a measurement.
{"formula": "C7H5CuN4S", "space_group": "P2_1/c", "property": "refractive index and optical absorption", "method": {"name": "r²SCAN+rVV10 by independent particles, moved to HSE06's gap, without excitons, local fields, phonons or spin–orbit coupling", "program": "dft", "known_error": "In our tests on 54 crystals with direct gaps over 1.2 eV, it missed the refractive index measured below the gap by 3% on average, while Abbe numbers were about a quarter too high, and absorption near the edge was often only half the measured."}, "notes": ["Local fields would lower the index and the absorption most for light polarised perpendicular to its layers. In our tests on four layered semiconductors, that index less the one within the layers was 0.2 to 0.6 too high, so a large birefringence may be half the real one, and a small one many times too small or of the wrong sign.", "The onsets share the error of HSE06's gap. In our tests on 80 compounds of Cu or Ag, HSE06 missed the measured gap by 0.35 eV on average, and was usually too narrow.", "Coordinates of k are in the reciprocal axes of the conventional cell.", "The remaining notes are on the crystal's structure and ground state.", "r²SCAN+rVV10 puts Cu's and Ag's filled d levels too high, so such a compound's gap is typically 0.6 to 1.1 eV too narrow, and can close."], "values": {"refractive_index_at_long_wavelengths": 1.97, "electronic_permittivity": 3.88, "refractive_index_at_589_nm": 2.1, "refractive_index_at_589_nm_by_polarisation": {"nearly perpendicular to the ab plane": 1.84, "along b": 2.19, "at 6° from a": 2.23}, "birefringence_at_long_wavelengths": 0.328, "birefringence_at_589_nm": 0.396, "abbe_number": null, "onset_of_direct_absorption_at_1_per_μm_eV": 2.57, "onset_above_band_gap_eV": 0.05, "onset_of_direct_absorption_at_10_per_μm_eV": 2.76, "direct_absorption_at_589_nm_per_μm": 0, "efficiency_of_an_ideal_solar_cell_0.5_μm_thick_by_direct_absorption_percent": 10.9}, "structure": {"cell": {"a": 17.023, "b": 6.369, "c": 7.262, "beta": 90.31}, "sites": [["Cu", "4e", 0.0486, 0.1022, 0.1846], ["C", "4e", 0.1231, 0.5096, 0.3236], ["C", "4e", 0.27, 0.5468, 0.2902], ["C", "4e", 0.2938, 0.1544, 0.7408], ["C", "4e", 0.3231, 0.6961, 0.355], ["C", "4e", 0.373, 0.2049, 0.7562], ["C", "4e", 0.4019, 0.6429, 0.3693], ["C", "4e", 0.427, 0.0572, 0.8195], ["N", "4e", 0.0647, 0.6453, 0.2857], ["N", "4e", 0.098, 0.6801, 0.7168], ["N", "4e", 0.1734, 0.6983, 0.7062], ["N", "4e", 0.1904, 0.6076, 0.2713], ["H", "4e", 0.2513, 0.2667, 0.6889], ["H", "4e", 0.3022, 0.6495, 0.8937], ["H", "4e", 0.3923, 0.1394, 0.2164], ["H", "4e", 0.4435, 0.7579, 0.4211], ["H", "4e", 0.4886, 0.0985, 0.8317], ["S", "4e", 0.1128, 0.2284, 0.9283]], "relaxed_in": "r²SCAN+rVV10", "starting_structure": "a measured one from the Crystallography Open Database"}, "ground_state": {"method": "r²SCAN+rVV10", "program": "dft", "energy_above_hull_meV_per_atom": 295, "magnetic_order": "none"}, "notes_on_the_results": {"notes": ["Every transition is moved up by 0.98 eV, which makes the least direct gap 2.56 eV, as in HSE06. The band gap in HSE06 is 2.51 eV, and without phonons nothing is absorbed between the two.", "The transition across r²SCAN+rVV10's least direct gap, at a point near k = (0.47, 0.24, −0.08), is weak: its Kane energy 2|p|²/m is 0.05 eV, as a mean over polarisations. The first transition at that point whose mean Kane energy is 1 eV or more lies 2.86 eV higher.", "Some polarisation reaches 1 per μm at 2.56 eV, and at 2.75 eV all of them do, a spread of 0.19 eV. The first polarisation lies along b and the last at 40° from c, 90° apart.", "Up to 10 eV, the mean ε₂, smoothed by 0.1 eV, has 5 peaks, of which the lowest in energy and the most prominent are 1.4 at 2.8 eV, 2.1 at 4.1 eV, 5.6 at 5.6 eV and 4.7 at 6.4 eV.", "The mean index rises by 0.2428 from 656 to 486 nm, for an Abbe number of 4.5, which doesn't count, since the crystal absorbs at or near those wavelengths.", "Sunlight (AM1.5G) offers 6.0 mA/cm² above the band gap of 2.51 eV, of which a film 500 nm thick on a mirror, with no reflection at its front, absorbs 5.3 by direct transitions. With only the radiative loss of a perfect absorber with that gap, a film's efficiency would be 10.9%.", "The remaining notes are on the crystal's structure and ground state.", "Its volume ends 7% smaller than in the measured structure from which it began. The calculation leaves out thermal and zero-point expansion."]}, "run_times": {"this_property": ["HSE06 single point with band energies (72 atoms, 12 k-points, bands at 9 k-points): 46 s on 32 vCPUs (AMD EPYC).", "r²SCAN+rVV10 single point with independent-particle optics (72 atoms, 24 k-points, 12-point k-mesh for the optics, 339 bands, k·p interpolation between the k-points): 54 s on 16 vCPUs (AMD EPYC).", "r²SCAN+rVV10 single point with independent-particle optics (72 atoms, 24 k-points, 1 k-point for the optics, 95 empty bands): 41 s on 16 vCPUs (AMD EPYC).", "Together these used 50 vCPU-minutes."]}}